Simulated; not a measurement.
{"formula": "MgMnTiS4", "space_group": "Imma", "property": "plasma frequency and Fermi velocity", "method": {"name": "r²SCAN", "program": "The DFT code and BoltzTraP2 26.3.1", "known_error": "In our tests on 28 metals, its plasma frequencies missed the measured ones by 13% in the median and were mostly too high, most of all in the magnets Fe and FeSn, at 1.7 and 2.6 times the measured."}, "notes": ["BoltzTraP2 interpolated the bands from 298 irreducible k-points. The sums over the Fermi surface are at 300 K, without spin–orbit coupling. The plasma frequency is Drude's, unscreened. All electrons are taken to have one mean free path λ, which isn't calculated. Correlations that make electrons heavier are left out.", "These are the figures of the magnetic order that is given, and can change much with that order.", "The remaining notes are on the crystal's structure and ground state.", "Without a U, r²SCAN can turn an insulating sulfide or selenide with moments into a metal, as r²SCAN did GaV₄S₈ in our tests, though most such metals had no gap in HSE06 either.", "r²SCAN can give a metal moments that are too large, or that the real one lacks, and can choose the wrong order."], "caution": "Some of these results are doubtful; see the notes after them.", "values": {"plasma_frequency_eV": 1.07, "rms_fermi_velocity_1e5_m_per_s": 2.07, "resistivity_times_mean_free_path_1e-16_ohm_m2": 97.8, "lowest_plasma_frequency_eV": 0.88, "highest_plasma_frequency_eV": 1.23, "resistivity_times_mean_free_path_along_best_axis_1e-16_ohm_m2": 73.2, "resistivity_times_mean_free_path_along_worst_axis_1e-16_ohm_m2": 142, "spin_polarisation_of_current_percent": 100}, "structure": {"cell": {"a": 7.204, "b": 7.275, "c": 10.691}, "sites": [["Mg", "4e", 0, 0.25, 0.6147], ["Mn", "4a", 0, 0, 0], ["Ti", "4c", 0.25, 0.25, 0.25], ["S", "8h", 0, 0.0188, 0.247], ["S", "8i", 0.2317, 0.25, 0.0208]], "relaxed_in": "r²SCAN", "starting_structure": "a calculated one from the Materials Project"}, "ground_state": {"method": "r²SCAN", "program": "dft", "energy_above_hull_meV_per_atom": 67, "magnetic_order": "ferromagnetic", "kind_of_order_is_decided_in_this_method": false}, "notes_on_the_results": {"notes": ["The plasma frequency is 1.23 eV along a, 1.06 along c and 0.88 along b, with a root mean square of 1.07.", "The resistivity times λ is 73.2 × 10⁻¹⁶ Ω m² along a, 100 along c and 142 along b, with a harmonic mean of 97.8.", "The mean plasma frequency is 1.07 eV for the majority spin and 0.01 eV for the minority spin, which add in squares. In these sums the two spins have 0.20 and 0.00 states per eV and atom. With one relaxation time, the current's spin polarisation is 100%, in favour of the majority spin.", "In this method it has few carriers, whose number rests on a slight overlap of the bands, so these figures are only rough.", "The remaining notes are on the crystal's structure and ground state.", "The magnetic order is undecided, since the lowest states are too close to rank with confidence."]}, "run_times": {"this_property": ["r²SCAN single point with band energies, 5 runs (14 atoms, 384 k-points, spin-polarised): from 20 s (bands at 58 k-points) to 68 s (bands at 320 k-points) on 16 vCPUs (AMD EPYC), summing to 3.5 min.", "BoltzTraP2, band interpolation and Boltzmann transport, 3 runs (14 atoms, 9 bands): from 3 s (298 irreducible k-points) to 4 s (125 irreducible k-points) on 4 vCPUs (AMD EPYC), summing to 11 s.", "Together these used 57 vCPU-minutes."]}}